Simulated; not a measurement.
{"formula": "Zn2BeWN4", "space_group": "Pmn2_1", "property": "electric field gradients and quadrupole couplings", "method": {"name": "r²SCAN", "program": "dft", "known_error": "In our tests on 74 crystals, 83 quadrupole couplings of various elements lay typically 10% from the measured ones, and within 25% four times in five, though small ones can be far off."}, "notes": ["The gradients are for atoms at rest. Vzz is the tensor's principal value of largest size. A coupling is the size of eQVzz/h, for the isotope's tabulated quadrupole moment Q (Stone, IAEA, INDC(NDS)-0833, 2021). A site's number counts its element's sites in the structure's order.", "Spin–orbit coupling is left out, which can move the gradients at and beside W. In our tests it moved some heavy elements' by next to nothing, and Bi's in Bi₂Se₃ by over half.", "We haven't compared a gradient at W with measurement, so the known error doesn't cover it.", "The remaining notes are on the crystal's structure and ground state.", "The gap in r²SCAN is typically 20 to 30% too narrow, by our tests."], "caution": "Some of these results are doubtful; see the notes after them.", "values": {"sites": {"Zn": {"Vzz_1e21_V_per_m2": 2.95, "asymmetry": 0.92, "isotope": "67Zn", "quadrupole_coupling_size_MHz": 8.7, "highest_NQR_line_MHz": 2.33}, "Be": {"Vzz_1e21_V_per_m2": 0.095, "asymmetry": 0.67, "isotope": "9Be", "quadrupole_coupling_size_MHz": 0.121, "highest_NQR_line_MHz": 0.065}, "W": {"Vzz_1e21_V_per_m2": -14.1, "asymmetry": 0.96}, "N1": {"Vzz_1e21_V_per_m2": -1.66, "asymmetry": 0.57, "Vzz_axis": "at 40° to its shortest bond (to Be)", "isotope": "14N", "quadrupole_coupling_size_MHz": 0.819, "highest_NQR_line_MHz": 0.732}, "N2": {"Vzz_1e21_V_per_m2": -1.53, "asymmetry": 0.16, "Vzz_axis": "at 43° to its shortest bond (to Be)", "isotope": "14N", "quadrupole_coupling_size_MHz": 0.756, "highest_NQR_line_MHz": 0.598}, "N3": {"Vzz_1e21_V_per_m2": -1.15, "asymmetry": 0.73, "Vzz_axis": "at 51° to its shortest bond (to Be)", "isotope": "14N", "quadrupole_coupling_size_MHz": 0.567, "highest_NQR_line_MHz": 0.529}}}, "structure": {"cell": {"a": 6.227, "b": 5.519, "c": 5.113}, "sites": [["Zn", "4b", 0.2491, 0.1674, 0], ["Be", "2a", 0, 0.6695, 0], ["W", "2a", 0, 0.3429, 0.5023], ["N", "2a", 0, 0.3729, 0.1408], ["N", "2a", 0, 0.648, 0.6539], ["N", "4b", 0.2435, 0.8159, 0.1016]], "relaxed_in": "r²SCAN", "starting_structure": "a calculated one from the Alexandria database"}, "ground_state": {"method": "r²SCAN", "program": "dft", "energy_above_hull_meV_per_atom": 23, "magnetic_order": "none"}, "notes_on_the_results": {"notes": ["By Löwdin's projections, N1's p orbital along the axis of Vzz holds 1.43 electrons, and the two across it 1.49 each on average; N2's p orbital along the axis of Vzz holds 1.42 electrons, and the two across it 1.49 each on average; N3's p orbital along the axis of Vzz holds 1.43 electrons, and the two across it 1.51 each on average. These counts move charge from anions to cations, so they compare only between sites with like neighbours, and to about 0.03 electron. In our tests an imbalance of under 0.2 electron followed the gradient poorly.", "Where the asymmetry is near 1, Vzz's sign and axis say little."]}, "run_times": {"this_property": ["r²SCAN single point with electric field gradients (16 atoms, 240 k-points): 58 s on 4 vCPUs (Intel Xeon).", "r²SCAN single point (16 atoms, 240 k-points): 63 s on 4 vCPUs (Intel Xeon).", "Together these used 8.1 vCPU-minutes."]}}